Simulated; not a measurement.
{"material": "amorphous Ge₃₆In₅Se₅₉", "family": "infrared chalcogenide glasses", "design": {"base": "Se", "second": "In", "second_percent": 5, "third": "Ge", "third_percent": 36, "fourth": null, "fourth_percent": 0}, "nominal_atomic_percent": {"Ge": 36.0, "In": 5.0, "Se": 59.0}, "method": "One cell of this glass, which learned potentials quenched from the melt and DFT then relaxed. One cell's values scatter about the glass's. The melts were cooled under a load, which was chosen to bring six trial glasses near their measured densities. So fast a quench leaves more disorder than a real glass has, and the composition may really crystallise or unmix. VASP then calculated the cells in r²SCAN+rVV10 at one k-point, without spin. A cell counts as relaxed if no force is over 0.15 eV/Å. A learned potential proposes how the ions follow a strain or a field, and directions in which it slides are pinned. That can leave one cell's modulus a fifth too high. The moduli are Voigt's averages, an upper bound. Neighbours are counted within 0.4 Å of the sum of their covalent radii but not across four-membered rings, and their means are over the atoms. The mean bond length averages each kind of bond's median. The formation energy is from the elements' crystals and molecules, whose runs had their own cutoff and k-meshes, with no correction. The electrons' responses are plain r²SCAN's. The spectrum is of independent electrons on a finer mesh, with the empty bands raised by HSE06's shift. Tauc's line is fitted where α is 100,000 to 400,000 per cm. The index is at 1550 nm, from that spectrum alone. The index leaves out the defects' absorption, below the Tauc gap or under 0.25 eV in r²SCAN. A nearly gapless cell's index can be a fifth from the others'.", "check_against_measurements": {"summary": "Against measurements on chalcogenide films and glasses, this method's mean error, and its root-mean-square error in a change, were: density 3% low and 4% (32 cases, and 1 with no value); Young's modulus 14% low and 20% (32 cases); index 7% high and 11% (18 cases); dielectric constant κ 4% high and 24% (8 cases, and 2 with no value); Tauc gap 22% low and 29% (27 cases). Over amorphous materials of all sorts, they were 1% high and 2% for 50 bond lengths, and 1% high and 13% for 53 coordination numbers. Between like materials the Tauc gap did no better than predicting no change. There were too few cases to judge dielectric constant κ. No formation energy or thermal conductivity was compared.", "properties": {"density": {"bar": "met", "least_change_taken_as_resolved": "10%"}, "Young's modulus": {"bar": "missed, with an error in a change of 20%, against a bar of 13% and 44% for predicting no change", "least_change_taken_as_resolved": "22%"}, "refractive index": {"bar": "missed, with an error in a change of 11%, against a bar of 3.5% and 22% for predicting no change", "least_change_taken_as_resolved": "13%"}, "mean bond length": {"bar": "missed, with an error in a change of 2.7% among films, against a bar of 2% and 22% for predicting no change", "least_change_taken_as_resolved": "4%"}, "mean coordination number": {"bar": "missed, with an error in a change of 13% (15% among films), against a bar of 10% and 69% for predicting no change", "least_change_taken_as_resolved": "17%"}}, "failed": {"Tauc gap, between like materials": "an error in a change of 29%, against a bar of 9% and 24% for predicting no change"}}, "atoms_in_the_cell": {"Ge": 36, "In": 4, "Se": 59}, "density_g_per_cm3": 4.678, "youngs_modulus_gpa": 26.676, "mean_coordination": 2.828, "mean_bond_length_angstrom": 2.45, "formation_energy_ev_per_atom": -0.22, "bulk_modulus_gpa": 19.707, "shear_modulus_gpa": 10.466, "failures": [], "structure_from_the_learned_potential": {"cubic_cell_side_angstrom": 13.972, "positions_angstrom": {"Ge": [[13.254, 12.171, 1.897], [2.682, 1.276, 9.921], [12.962, 10.015, 13.138], [9.951, 4.592, 7.193], [2.094, 6.812, 7.964], [4.437, 5.496, 2.818], [11.782, 5.078, 1.561], [4.954, 12.795, 8.719], [5.89, 2.305, 10.985], [2.92, 13.474, 2.823], [7.123, 4.896, 4.61], [6.936, 8.208, 10.933], [12.712, 3.918, 13.474], [12.704, 7.516, 1.593], [13.705, 13.503, 5.378], [13.25, 1.0, 8.603], [10.817, 12.646, 7.466], [9.781, 5.693, 10.962], [5.65, 2.051, 2.928], [11.242, 6.706, 6.7], [9.86, 12.135, 13.058], [2.342, 11.614, 13.7], [4.666, 7.171, 13.556], [3.88, 9.273, 7.611], [10.477, 1.745, 0.613], [5.789, 12.594, 0.854], [8.043, 12.385, 2.092], [0.549, 6.267, 4.051], [7.307, 10.531, 12.164], [7.559, 4.916, 11.841], [5.937, 8.739, 4.428], [7.577, 2.572, 5.568], [2.043, 4.893, 0.245], [13.741, 2.212, 2.35], [8.342, 11.013, 5.381], [8.955, 7.424, 5.999]], "In": [[5.339, 1.669, 6.894], [13.0, 4.823, 9.378], [1.499, 7.723, 11.641], [12.23, 10.182, 5.364]], "Se": [[7.791, 5.67, 7.223], [7.354, 2.791, 12.83], [12.131, 5.69, 11.844], [11.36, 13.6, 5.36], [0.936, 6.962, 0.173], [3.306, 2.739, 8.198], [12.408, 7.276, 8.606], [8.598, 10.49, 0.372], [12.223, 12.317, 13.06], [13.918, 9.688, 11.038], [0.846, 1.341, 4.408], [9.656, 3.934, 1.266], [6.322, 4.249, 2.037], [8.465, 12.714, 7.033], [0.628, 10.103, 0.929], [11.321, 8.486, 13.816], [1.17, 13.642, 1.026], [8.813, 0.21, 13.72], [1.409, 5.348, 6.24], [4.962, 5.932, 5.084], [0.967, 3.291, 12.935], [5.696, 12.331, 12.445], [4.882, 13.141, 6.442], [0.412, 1.292, 10.666], [9.923, 2.61, 5.956], [4.576, 0.83, 1.161], [7.083, 6.926, 13.217], [4.346, 7.673, 1.887], [10.036, 10.253, 3.952], [7.726, 1.206, 3.574], [0.598, 13.311, 7.545], [1.61, 5.615, 10.021], [13.331, 3.067, 7.467], [2.471, 4.18, 2.471], [11.708, 10.52, 7.858], [0.388, 11.425, 4.366], [12.386, 7.536, 4.774], [12.75, 4.3, 3.646], [3.81, 1.824, 11.959], [9.111, 11.582, 10.918], [11.645, 0.827, 2.428], [9.4, 7.919, 10.357], [3.927, 11.215, 1.659], [11.637, 2.019, 12.564], [4.095, 2.373, 4.58], [4.035, 5.006, 12.965], [5.404, 10.477, 9.079], [4.469, 7.066, 8.243], [6.622, 0.614, 9.408], [11.107, 0.171, 9.278], [3.807, 9.668, 5.316], [6.077, 4.491, 10.001], [6.553, 11.36, 3.903], [8.645, 6.581, 3.776], [3.811, 8.871, 12.206], [7.431, 9.147, 6.658], [2.949, 12.899, 9.897], [10.202, 3.856, 9.454], [1.52, 9.122, 8.094]]}}, "structure_relaxed_by_dft": {"cubic_cell_side_angstrom": 14.002, "positions_angstrom": {"Ge": [[13.183, 12.217, 1.802], [2.656, 1.296, 9.876], [12.942, 10.047, 13.135], [10.047, 4.597, 7.171], [2.155, 6.836, 7.998], [4.349, 5.556, 2.989], [11.886, 5.084, 1.555], [4.943, 12.741, 8.759], [5.92, 2.142, 10.977], [2.701, 13.506, 2.834], [7.136, 4.901, 4.601], [6.902, 7.534, 11.526], [12.848, 4.0, 13.468], [12.638, 7.569, 1.558], [13.834, 13.444, 5.315], [13.323, 1.001, 8.487], [10.885, 12.669, 7.389], [9.836, 5.422, 11.238], [5.559, 2.124, 2.976], [11.309, 6.74, 6.672], [9.797, 12.248, 13.049], [2.574, 11.275, 13.466], [4.702, 7.515, 0.01], [3.976, 9.296, 7.716], [10.465, 1.801, 0.494], [5.702, 12.75, 0.879], [7.99, 12.549, 2.042], [0.58, 6.249, 3.994], [7.161, 10.541, 12.203], [7.338, 4.926, 11.727], [5.96, 8.691, 4.427], [7.632, 2.605, 5.585], [2.139, 4.982, 0.27], [13.775, 1.891, 2.078], [8.415, 11.04, 5.303], [9.013, 7.435, 5.987]], "In": [[5.413, 1.597, 6.972], [13.056, 4.777, 9.292], [1.431, 7.7, 11.71], [12.314, 10.182, 5.345]], "Se": [[7.892, 5.69, 7.252], [7.059, 2.853, 12.945], [12.343, 5.678, 11.787], [11.491, 13.632, 5.309], [0.954, 7.017, 0.257], [3.23, 2.631, 8.059], [12.423, 7.288, 8.609], [8.571, 10.676, 0.409], [12.211, 12.357, 13.122], [13.922, 9.703, 11.042], [0.812, 1.31, 4.284], [9.74, 3.998, 1.192], [6.271, 4.37, 2.114], [8.545, 12.8, 6.897], [0.603, 10.166, 0.868], [11.285, 8.491, 13.775], [1.018, 13.739, 0.978], [8.773, 0.377, 13.534], [1.463, 5.384, 6.265], [4.997, 5.932, 5.237], [1.092, 3.334, 13.002], [5.679, 12.563, 12.532], [4.927, 13.081, 6.47], [0.378, 1.377, 10.582], [10.019, 2.736, 5.753], [4.42, 0.906, 1.244], [7.02, 7.669, 0.084], [3.928, 7.783, 2.26], [10.112, 10.239, 3.905], [7.665, 1.269, 3.543], [0.683, 13.314, 7.492], [1.64, 5.623, 10.036], [13.458, 3.05, 7.314], [2.471, 4.157, 2.493], [11.725, 10.527, 7.83], [0.469, 11.357, 4.32], [12.459, 7.564, 4.74], [12.877, 4.329, 3.612], [3.761, 1.986, 11.869], [9.097, 11.564, 10.946], [11.537, 0.736, 2.301], [9.2, 7.643, 10.645], [3.881, 11.262, 1.618], [11.814, 2.053, 12.592], [4.088, 2.41, 4.71], [4.18, 5.355, 13.138], [5.452, 10.463, 9.232], [4.53, 7.081, 8.35], [6.647, 0.41, 9.413], [11.209, 0.118, 9.225], [3.896, 9.693, 5.413], [6.4, 4.046, 9.673], [6.61, 11.365, 3.814], [8.669, 6.571, 3.768], [3.678, 9.05, 12.454], [7.53, 9.197, 6.642], [2.943, 12.932, 9.953], [10.417, 3.819, 9.389], [1.601, 9.154, 8.174]]}}, "run_times": ["melt and quench on a learned NEP in LAMMPS, and an anneal on PET-MAD-S 1.6, 6 runs (99 to 101 atoms): 1,056 to 1,252 s each on 4 vCPUs (AMD EPYC).", "r²SCAN+rVV10 relaxation in VASP, 6 runs (99 to 101 atoms): 247 to 1,606 s each on 16 vCPUs (AMD EPYC, Intel Xeon).", "r²SCAN response to a field in VASP, 4 runs (99 to 101 atoms): 1,816 to 3,282 s each on 16 vCPUs (AMD EPYC).", "r²SCAN+rVV10 force constants in VASP, 4 runs (99 to 101 atoms): 345 to 1,244 s each on 16 vCPUs (AMD EPYC, Intel Xeon).", "r²SCAN+rVV10 elastic constants in VASP, 6 runs (99 to 101 atoms): 639 to 1,189 s each on 16 vCPUs (AMD EPYC, Intel Xeon).", "HSE06 levels in VASP, 4 runs (99 to 101 atoms): 152 to 202 s each on 16 vCPUs (AMD EPYC, Intel Xeon).", "r²SCAN optical spectrum in VASP, 4 runs (99 to 101 atoms): 572 to 738 s each on 16 vCPUs (AMD EPYC)."]}